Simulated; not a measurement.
{"formula": "Sr2Pd3Ga", "space_group": "P6_3/mmc", "property": "plasma frequency and Fermi velocity", "method": {"name": "r²SCAN", "program": "Our DFT code and BoltzTraP2 26.3.1", "known_error": "In our tests on 28 metals, its plasma frequencies missed the measured ones by 13% in the median and were mostly too high, most of all in the magnets Fe and FeSn, at 1.7 and 2.6 times the measured."}, "notes": ["BoltzTraP2 interpolated the bands from 448 irreducible k-points. The sums over the Fermi surface are at 300 K, without spin–orbit coupling. The plasma frequency is Drude's, unscreened. All electrons are taken to have one mean free path λ, which isn't calculated. Correlations that make electrons heavier are left out."], "structure": {"cell": {"a": 5.755, "c": 8.583}, "sites": [["Sr", "4f", "1/3", "2/3", 0.0626], ["Pd", "6h", 0.8351, 0.6702, 0.25], ["Ga", "2a", 0, 0, 0]], "relaxed_in": "r²SCAN", "starting_structure": "a calculated one from the Alexandria database"}, "values": {"plasma_frequency_eV": 3.99, "rms_fermi_velocity_1e5_m_per_s": 5.01, "resistivity_times_mean_free_path_1e-16_ohm_m2": 17.0, "lowest_plasma_frequency_eV": 3.35, "highest_plasma_frequency_eV": 5.04, "resistivity_times_mean_free_path_along_best_axis_1e-16_ohm_m2": 12.3, "resistivity_times_mean_free_path_along_worst_axis_1e-16_ohm_m2": 20.9}, "ground_state": {"method": "r²SCAN", "program": "our DFT code", "energy_above_hull_meV_per_atom": 54, "magnetic_order": "none"}, "repeats": [{"of": "a sum over the Fermi surface", "report": ["Fermi surface at 300 K, on the structure that our DFT code relaxed, by BoltzTraP2 on VASP's bands in r²SCAN without spin–orbit coupling.", "The plasma frequency is 3.35 eV in the ab plane and 5.04 along c, with a root mean square of 3.99. The root-mean-square velocity is 5.01 × 10⁵ m/s. On its own k-mesh and at 300 K, this sum has 0.50 states per eV and atom at the Fermi level.", "With one mean free path for all electrons, the resistivity times that path is 20.9 × 10⁻¹⁶ Ω m² in the ab plane and 12.3 along c, with a harmonic mean of 17.0.", "Each run chooses its own uniform k-mesh, which here has 7,935 points, so part of any difference from another run may be the mesh's."], "run_times": {"this_calculation": ["BoltzTraP2, band interpolation and Boltzmann transport, 4 runs (12 atoms, 6 bands): from 5 s (40 irreducible k-points) to 7 s (448 irreducible k-points) on 4 vCPUs, summing to 24 s."]}}], "notes_on_the_results": {"notes": ["The plasma frequency is 3.35 eV in the ab plane and 5.04 along c, with a root mean square of 3.99. On their own k-mesh, these sums have 0.50 states per eV and atom at the Fermi level.", "The resistivity times λ is 20.9 × 10⁻¹⁶ Ω m² in the ab plane and 12.3 along c, with a harmonic mean of 17.0."]}, "run_times": {"this_property": ["Our DFT code, r²SCAN single point with band energies (12 atoms, 245 k-points, bands at 40 k-points): 19 s on 4 vCPUs (AMD EPYC).", "Our DFT code, r²SCAN single point with band energies, 6 runs (12 atoms, 245 k-points): from 11 s (bands at 95 k-points) to 22 s (bands at 320 k-points) on 16 vCPUs (AMD EPYC), summing to 1.8 min.", "BoltzTraP2, band interpolation and Boltzmann transport, 4 runs (12 atoms, 6 bands): from 5 s (40 irreducible k-points) to 6 s (448 irreducible k-points) on 4 vCPUs (AMD EPYC), summing to 23 s.", "Together these used 31 vCPU-minutes."]}}